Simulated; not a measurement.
{"material": "PdGe on 4H-SiC(0001)", "family": "contacts to silicon carbide", "design": {"semiconductor": "4H-SiC", "face": "(0001)", "contact": "PdGe"}, "name": "PdGe on 4H-SiC(0001)", "semiconductor": "4H-SiC", "semiconductor_face": "(0001)", "contact": "PdGe", "contact_structure": "MnP type", "contact_space_group": "Pnma", "spin": "none, so any magnetic order is left out", "terminating_element": null, "segregated_element": null, "method": "Periodic cells of alternating semiconductor and contact, each with two interfaces and its own orientation of the contact, which takes the strain. The learned potential PET-MAD chose each cell's endings and arrangement. Our DFT code then relaxed all but the semiconductor's middle in r²SCAN (PAW, 480 eV). A barrier joins r²SCAN's Fermi level to the bulk's HSE06 band edges through the electrostatic potential in that middle, with spin–orbit coupling in the valence edge. It is the named face's, and the interface energy is the mean of that face's and the opposite one's. The interface energy is against the bulk semiconductor and the strained contact, whose strain energy is the learned potential's, at the chemical potentials given, which are in the middle of any range that is left free, and against the pure element for any added atoms. That with no reservoir has each cell at the potentials that favour it least, of those that the two crystals allow. A relaxation has settled once its forces are under 0.12 eV/Å and the next step promises under 0.03 eV, or once they are under 0.35 eV/Å and two steps have gained under 0.03 eV.", "check_against_measurements": {"summary": "This method failed its comparison with measurements on such contacts. Against 8 published barriers of cleanly laid or reacted contacts on bare 6H-SiC, it was 0.39 eV off (root mean square), and 0.18 eV too high on average. Seven more, on oxygen-covered 3C-SiC, were 0.71 eV too low. Over all 15, the difference between two contacts was 0.51 eV off, which is worse than the 0.41 eV of predicting none, and had the right sign in only 12 of 23 pairs that differ by 0.2 eV or more. Most compounds, and interface energies, are unchecked. The calculated gaps are 0.11 to 0.14 eV under the measured ones in Hara's thesis (Kyoto University). So these values are this method's, and aren't known to be a real contact's.", "properties": {}}, "notes": ["on this polar face the barrier is rough, as the potential's slope in the semiconductor's middle is followed in a straight line to the face", "every interface is clean and at 0 K; the search lets the outer 3 to 4 Å of each crystal mix, which for a reactive metal can take up most or all of the contact, as that may be only 11 Å thick", "the search is short and can miss the lowest arrangement, and the barriers have no image lowering or band bending", "the k-mesh is shifted to leave out the zone's centre, so states at a band's very edge aren't sampled; a negative barrier means that the Fermi level lies in the band, and its size is rough", "VASP supplied the band edges' small steps from the k-mesh to the true extrema, and the spin–orbit shift", "the search could add or remove outer atoms, so the element that meets the contact needn't be the one that usually ends this face"], "electron_barrier_eV": 1.67, "hole_barrier_eV": 1.47, "hse06_band_gap_eV": 3.14, "interface_energy_J_per_m2": 1.6, "interface_energy_with_no_reservoir_J_per_m2": 2.31, "values_are": "means over the cells", "cells_without_a_result": 0, "barrier_standard_error_eV": 0.19, "barrier_standard_error_is": "from the 0.27 eV by which such a contact's cells usually scatter", "chemical_potentials_against_the_elements_eV": {"Si": -0.36, "C": -0.36, "Pd": -0.42, "Ge": -0.42}, "cells": [{"contact_face": "(100)", "contact_strains_percent": [-0.1, -2.1], "area_angstrom2": 65.5, "formula": "C64Ge30Pd37Si72", "electron_barrier_eV": 1.71, "hole_barrier_eV": 1.42, "interface_energy_J_per_m2": 1.63, "rough_electron_barrier_at_the_opposite_face_eV": 1.31, "k_mesh": [4, 4, 1], "largest_force_eV_per_angstrom": 0.106, "relaxation_settled": true, "thickest_mixed_layer_angstrom": 0.0, "contact_atoms": 67, "contact_atoms_over_3.6_angstrom_from_the_semiconductors": 48, "structure_from_the_learned_potential": {"lattice_angstrom": [[6.152, 0.0, 0.0], [0.0, 10.655, 0.0], [-0.026, 3.11, 38.742]], "species": ["Pd", "Pd", "Pd", "Pd", "Pd", "Pd", "Ge", "Ge", "Ge", "Ge", "Ge", "Ge", "Pd", "Pd", "Pd", "Pd", "Pd", "Pd", "Si", "Si", "Si", "Si", "Si", "Si", "Si", "Si", "C", "C", "C", "C", "C", "C", "C", "C", "Si", "Si", "Si", "Si", "Si", "Si", "Si", "Si", "C", "C", "C", "C", "C", "C", "C", "C", "Si", "Si", "Si", "Si", "Si", "Si", "Si", "Si", "C", "C", "C", "C", "C", "C", "C", "C", "Si", "Si", "Si", "Si", "Si", "Si", "Si", "Si", "C", "C", "C", "C", "C", "C", "C", "C", "Si", "Si", "Si", "Si", "Si", "Si", "Si", "Si", "C", "C", "C", "C", "C", "C", "C", "C", "Si", "Si", "Si", "Si", "Si", "Si", "Si", "Si", "C", "C", "C", "C", "C", "C", "C", "C", "Si", "Si", "Si", "Si", "Si", "Si", "Si", "Si", "C", "C", "C", "C", "C", "C", "C", "C", "Si", "Si", "Si", "Si", "Si", "Si", "Si", "Si", "C", "C", "C", "C", "C", "C", "C", "C", "Si", "Si", "Si", "Si", "Si", "Si", "Si", "Si", "Pd", "Pd", "Pd", "Pd", "Pd", "Pd", "Pd", "Ge", "Ge", "Ge", "Ge", "Ge", "Ge", "Pd", "Pd", "Pd", "Pd", "Pd", "Pd", "Ge", "Ge", "Ge", "Ge", "Ge", "Ge", "Pd", "Pd", "Pd", "Pd", "Pd", "Pd", "Ge", "Ge", "Ge", "Ge", "Ge", "Ge", "Pd", "Pd", "Pd", "Pd", "Pd", "Pd", "Ge", "Ge", "Ge", "Ge", "Ge", "Ge"], "cartesian_positions_angstrom": [[0.535, 7.974, -14.472], [0.552, 4.409, -14.45], [4.332, 2.538, -14.422], [0.526, 0.702, -14.384], [4.357, 6.322, -14.453], [4.328, 9.632, -14.372], [1.866, 2.569, -13.336], [1.959, 6.173, -13.347], [1.941, 9.634, -13.276], [4.868, 4.526, -12.835], [5.024, 0.734, -12.498], [5.165, 7.845, -12.462], [3.644, 2.734, -11.64], [3.512, 9.452, -11.376], [1.516, 0.83, -11.249], [1.337, 7.69, -11.178], [0.273, 3.301, -11.202], [3.101, 5.453, -11.172], [3.484, 7.344, -9.804], [4.851, 4.586, -9.819], [1.075, 9.656, -9.798], [1.275, 4.863, -9.803], [3.405, 1.321, -9.771], [5.923, 1.532, -9.715], [5.902, 6.918, -9.647], [4.861, 9.938, -9.569], [1.53, 4.477, -7.947], [1.504, 9.739, -7.912], [3.089, 1.723, -7.922], [3.101, 7.136, -7.912], [4.622, 4.428, -7.927], [-0.002, 1.768, -7.858], [6.141, 7.108, -7.796], [4.613, 9.767, -7.74], [3.068, 3.536, -7.35], [1.538, 0.862, -7.274], [1.557, 6.243, -7.264], [0.011, 3.557, -7.274], [3.055, 8.887, -7.241], [4.602, 6.209, -7.225], [6.147, 8.867, -7.174], [4.617, 0.891, -7.172], [3.064, 8.879, -5.345], [0.002, 8.875, -5.308], [4.615, 0.899, -5.31], [3.072, 3.546, -5.414], [1.54, 0.882, -5.37], [0.005, 3.557, -5.372], [4.607, 6.206, -5.343], [1.551, 6.217, -5.363], [4.608, 9.766, -4.709], [1.537, 9.768, -4.71], [0.009, 1.781, -4.72], [4.608, 4.43, -4.735], [3.069, 1.782, -4.726], [1.546, 4.44, -4.74], [0.004, 7.094, -4.717], [3.075, 7.104, -4.716], [4.614, 9.767, -2.836], [1.538, 9.767, -2.836], [0.0, 1.776, -2.836], [4.614, 4.44, -2.836], [3.076, 1.776, -2.836], [1.538, 4.44, -2.836], [0.0, 7.103, -2.836], [3.076, 7.103, -2.836], [0.0, 0.0, -2.205], [3.076, 0.0, -2.205], [1.538, 2.664, -2.205], [0.0, 5.327, -2.205], [4.614, 2.664, -2.205], [3.076, 5.327, -2.205], [1.538, 7.991, -2.205], [4.614, 7.991, -2.205], [0.0, 0.0, -0.312], [3.076, 0.0, -0.312], [1.538, 2.664, -0.312], [0.0, 5.327, -0.312], [4.614, 2.664, -0.312], [3.076, 5.327, -0.312], [1.538, 7.991, -0.312], [4.614, 7.991, -0.312], [4.614, 9.767, 0.312], [1.538, 9.767, 0.312], [0.0, 1.776, 0.312], [4.614, 4.44, 0.312], [3.076, 1.776, 0.312], [1.538, 4.44, 0.312], [0.0, 7.103, 0.312], [3.076, 7.103, 0.312], [4.614, 9.767, 2.199], [1.538, 9.767, 2.199], [0.0, 1.776, 2.199], [4.614, 4.44, 2.199], [3.076, 1.776, 2.199], [1.538, 4.44, 2.199], [0.0, 7.103, 2.199], [3.076, 7.103, 2.199], [3.076, 8.879, 2.83], [0.0, 8.879, 2.83], [4.614, 0.888, 2.83], [3.076, 3.552, 2.83], [1.538, 0.888, 2.83], [0.0, 3.552, 2.83], [4.614, 6.215, 2.83], [1.538, 6.215, 2.83], [3.073, 8.879, 4.723], [0.0, 8.878, 4.727], [4.616, 0.89, 4.723], [3.076, 3.556, 4.732], [1.542, 0.89, 4.721], [0.001, 3.557, 4.727], [4.615, 6.22, 4.729], [1.538, 6.214, 4.73], [4.61, 9.767, 5.341], [1.537, 9.769, 5.344], [0.006, 1.779, 5.341], [4.616, 4.447, 5.353], [3.078, 1.777, 5.347], [1.536, 4.439, 5.362], [0.003, 7.102, 5.357], [3.073, 7.104, 5.351], [4.604, 9.765, 7.226], [0.012, 1.779, 7.225], [1.533, 9.774, 7.233], [3.084, 1.776, 7.237], [3.07, 7.107, 7.244], [4.617, 4.455, 7.248], [0.008, 7.102, 7.256], [1.534, 4.434, 7.266], [6.138, 10.66, 7.842], [4.63, 2.67, 7.843], [4.614, 7.99, 7.86], [3.071, 10.655, 7.864], [1.54, 8.009, 7.88], [3.071, 5.331, 7.879], [1.548, 2.65, 7.884], [0.003, 5.33, 7.907], [6.105, 10.661, 9.723], [4.649, 2.676, 9.718], [4.617, 7.982, 9.747], [3.062, 10.651, 9.779], [3.056, 5.332, 9.786], [1.543, 8.037, 9.799], [1.566, 2.62, 9.804], [6.154, 5.33, 9.854], [3.152, 1.767, 10.394], [4.598, 9.751, 10.398], [3.082, 7.121, 10.41], [1.487, 9.841, 10.416], [0.003, 7.135, 10.422], [4.594, 4.416, 10.436], [-0.008, 1.758, 10.462], [1.549, 4.384, 10.462], [4.364, 1.779, 12.528], [0.64, 0.29, 12.561], [3.374, 4.294, 12.545], [0.427, 3.645, 12.626], [0.363, 7.604, 12.743], [4.416, 9.52, 12.738], [3.304, 7.037, 12.745], [2.108, 2.009, 13.458], [2.087, 9.253, 13.511], [1.49, 5.634, 13.598], [4.935, 3.838, 14.461], [5.121, 0.42, 14.525], [4.956, 7.543, 14.606], [3.516, 5.671, 15.416], [1.24, 7.538, 15.482], [1.222, 3.856, 15.464], [1.266, 0.393, 15.555], [3.566, 2.081, 15.564], [3.598, 9.373, 15.591], [5.992, 9.274, 16.643], [5.966, 2.141, 16.631], [5.942, 5.679, 16.528], [2.891, 7.459, 17.33], [2.899, 0.377, 17.454], [2.879, 3.936, 17.316], [0.496, 7.431, 18.418], [0.486, 0.378, 18.466], [0.494, 3.966, 18.425], [4.309, 9.204, 18.492], [4.306, 2.2, 18.484], [4.303, 5.696, 18.441], [1.904, 9.217, 19.538], [1.908, 2.185, 19.518], [1.941, 5.694, 19.535], [4.997, 7.442, 20.309], [4.96, 0.378, 20.293], [5.004, 3.948, 20.304], [1.234, 7.433, 21.365], [1.227, 0.402, 21.318], [1.234, 3.928, 21.381], [3.571, 9.236, 21.398], [3.562, 2.183, 21.389], [3.574, 5.679, 21.421], [5.993, 9.265, 22.425], [5.933, 2.153, 22.453], [5.97, 5.666, 22.508], [2.916, 7.5, 23.251], [2.842, 0.412, 23.195], [2.876, 3.877, 23.281]]}, "structure_relaxed_in_r2scan": {"lattice_angstrom": [[6.152, 0.0, 0.0], [0.0, 10.655, 0.0], [0.007, 3.155, 38.781]], "species": ["Pd", "Pd", "Pd", "Pd", "Pd", "Pd", "Ge", "Ge", "Ge", "Ge", "Ge", "Ge", "Pd", "Pd", "Pd", "Pd", "Pd", "Pd", "Si", "Si", "Si", "Si", "Si", "Si", "Si", "Si", "C", "C", "C", "C", "C", "C", "C", "C", "Si", "Si", "Si", "Si", "Si", "Si", "Si", "Si", "C", "C", "C", "C", "C", "C", "C", "C", "Si", "Si", "Si", "Si", "Si", "Si", "Si", "Si", "C", "C", "C", "C", "C", "C", "C", "C", "Si", "Si", "Si", "Si", "Si", "Si", "Si", "Si", "C", "C", "C", "C", "C", "C", "C", "C", "Si", "Si", "Si", "Si", "Si", "Si", "Si", "Si", "C", "C", "C", "C", "C", "C", "C", "C", "Si", "Si", "Si", "Si", "Si", "Si", "Si", "Si", "C", "C", "C", "C", "C", "C", "C", "C", "Si", "Si", "Si", "Si", "Si", "Si", "Si", "Si", "C", "C", "C", "C", "C", "C", "C", "C", "Si", "Si", "Si", "Si", "Si", "Si", "Si", "Si", "C", "C", "C", "C", "C", "C", "C", "C", "Si", "Si", "Si", "Si", "Si", "Si", "Si", "Si", "Pd", "Pd", "Pd", "Pd", "Pd", "Pd", "Pd", "Ge", "Ge", "Ge", "Ge", "Ge", "Ge", "Pd", "Pd", "Pd", "Pd", "Pd", "Pd", "Ge", "Ge", "Ge", "Ge", "Ge", "Ge", "Pd", "Pd", "Pd", "Pd", "Pd", "Pd", "Ge", "Ge", "Ge", "Ge", "Ge", "Ge", "Pd", "Pd", "Pd", "Pd", "Pd", "Pd", "Ge", "Ge", "Ge", "Ge", "Ge", "Ge"], "cartesian_positions_angstrom": [[0.505, 7.948, -14.5], [0.499, 4.331, -14.443], [4.279, 2.448, -14.446], [0.498, 0.653, -14.45], [4.304, 6.287, -14.471], [4.292, 9.592, -14.404], [1.831, 2.514, -13.298], [1.881, 6.116, -13.344], [1.924, 9.598, -13.297], [4.774, 4.471, -12.892], [5.043, 0.691, -12.531], [5.155, 7.815, -12.519], [3.66, 2.679, -11.631], [3.537, 9.459, -11.421], [1.503, 0.818, -11.215], [1.376, 7.726, -11.177], [0.251, 3.366, -11.182], [3.097, 5.457, -11.194], [3.524, 7.346, -9.809], [4.859, 4.659, -9.823], [1.049, 9.652, -9.773], [1.282, 4.897, -9.792], [3.384, 1.283, -9.776], [5.934, 1.584, -9.737], [5.945, 6.976, -9.632], [4.847, 9.899, -9.575], [1.538, 4.493, -7.943], [1.499, 9.746, -7.899], [3.094, 1.729, -7.932], [3.117, 7.146, -7.918], [4.636, 4.45, -7.936], [-0.004, 1.783, -7.867], [6.158, 7.121, -7.775], [4.607, 9.777, -7.736], [3.081, 3.548, -7.37], [1.537, 0.873, -7.283], [1.57, 6.251, -7.253], [0.014, 3.569, -7.28], [3.056, 8.891, -7.24], [4.615, 6.224, -7.219], [6.143, 8.876, -7.166], [4.617, 0.9, -7.176], [3.065, 8.879, -5.343], [0.0, 8.877, -5.3], [4.615, 0.899, -5.311], [3.077, 3.545, -5.419], [1.54, 0.879, -5.37], [0.005, 3.557, -5.371], [4.609, 6.212, -5.337], [1.556, 6.216, -5.352], [4.607, 9.768, -4.712], [1.537, 9.768, -4.712], [0.011, 1.782, -4.725], [4.608, 4.434, -4.74], [3.068, 1.784, -4.733], [1.55, 4.437, -4.743], [0.008, 7.096, -4.718], [3.075, 7.106, -4.715], [4.614, 9.767, -2.836], [1.538, 9.767, -2.836], [0.0, 1.776, -2.836], [4.614, 4.44, -2.836], [3.076, 1.776, -2.836], [1.538, 4.44, -2.836], [0.0, 7.103, -2.836], [3.076, 7.103, -2.836], [0.0, 0.0, -2.205], [3.076, 0.0, -2.205], [1.538, 2.664, -2.205], [0.0, 5.327, -2.205], [4.614, 2.664, -2.205], [3.076, 5.327, -2.205], [1.538, 7.991, -2.205], [4.614, 7.991, -2.205], [0.0, 0.0, -0.312], [3.076, 0.0, -0.312], [1.538, 2.664, -0.312], [0.0, 5.327, -0.312], [4.614, 2.664, -0.312], [3.076, 5.327, -0.312], [1.538, 7.991, -0.312], [4.614, 7.991, -0.312], [4.614, 9.767, 0.312], [1.538, 9.767, 0.312], [0.0, 1.776, 0.312], [4.614, 4.44, 0.312], [3.076, 1.776, 0.312], [1.538, 4.44, 0.312], [0.0, 7.103, 0.312], [3.076, 7.103, 0.312], [4.614, 9.767, 2.199], [1.538, 9.767, 2.199], [0.0, 1.776, 2.199], [4.614, 4.44, 2.199], [3.076, 1.776, 2.199], [1.538, 4.44, 2.199], [0.0, 7.103, 2.199], [3.076, 7.103, 2.199], [3.076, 8.879, 2.83], [0.0, 8.879, 2.83], [4.614, 0.888, 2.83], [3.076, 3.552, 2.83], [1.538, 0.888, 2.83], [0.0, 3.552, 2.83], [4.614, 6.215, 2.83], [1.538, 6.215, 2.83], [3.073, 8.873, 4.716], [0.002, 8.876, 4.72], [4.619, 0.886, 4.716], [3.077, 3.552, 4.73], [1.544, 0.887, 4.714], [0.001, 3.554, 4.724], [4.616, 6.219, 4.726], [1.54, 6.21, 4.726], [4.61, 9.763, 5.338], [1.541, 9.767, 5.343], [0.008, 1.776, 5.339], [4.616, 4.447, 5.358], [3.082, 1.773, 5.347], [1.537, 4.438, 5.365], [0.006, 7.102, 5.359], [3.073, 7.102, 5.358], [4.604, 9.758, 7.214], [0.017, 1.778, 7.212], [1.539, 9.775, 7.221], [3.091, 1.772, 7.229], [3.07, 7.1, 7.248], [4.617, 4.45, 7.25], [0.012, 7.104, 7.251], [1.537, 4.432, 7.264], [6.14, 10.657, 7.829], [4.637, 2.662, 7.845], [4.615, 7.988, 7.863], [3.077, 10.652, 7.867], [1.542, 8.015, 7.885], [3.072, 5.326, 7.894], [1.554, 2.644, 7.886], [0.004, 5.332, 7.91], [6.112, 10.66, 9.689], [4.666, 2.675, 9.714], [4.615, 7.984, 9.745], [3.075, 10.653, 9.772], [3.06, 5.331, 9.814], [1.541, 8.041, 9.798], [1.577, 2.611, 9.785], [6.158, 5.33, 9.838], [3.16, 1.767, 10.393], [4.619, 9.758, 10.397], [3.077, 7.131, 10.419], [1.49, 9.852, 10.407], [-0.002, 7.127, 10.43], [4.615, 4.402, 10.45], [0.011, 1.743, 10.452], [1.536, 4.37, 10.453], [4.36, 1.767, 12.507], [0.645, 0.296, 12.55], [3.362, 4.301, 12.55], [0.449, 3.679, 12.604], [0.369, 7.587, 12.737], [4.391, 9.544, 12.742], [3.28, 7.086, 12.766], [2.118, 2.02, 13.47], [2.043, 9.262, 13.578], [1.506, 5.631, 13.647], [4.941, 3.842, 14.416], [5.095, 0.447, 14.522], [4.963, 7.497, 14.581], [3.507, 5.642, 15.441], [1.206, 7.51, 15.5], [1.181, 3.866, 15.497], [1.263, 0.397, 15.532], [3.551, 2.141, 15.585], [3.604, 9.326, 15.587], [5.989, 9.276, 16.636], [5.96, 2.14, 16.662], [5.921, 5.672, 16.566], [2.874, 7.463, 17.317], [2.901, 0.384, 17.417], [2.864, 3.947, 17.351], [0.496, 7.434, 18.43], [0.498, 0.351, 18.457], [0.485, 3.99, 18.444], [4.303, 9.19, 18.487], [4.298, 2.196, 18.508], [4.286, 5.729, 18.473], [1.914, 9.199, 19.556], [1.9, 2.176, 19.527], [1.936, 5.723, 19.582], [5.003, 7.449, 20.317], [4.96, 0.353, 20.277], [4.98, 3.966, 20.314], [1.216, 7.461, 21.42], [1.208, 0.354, 21.321], [1.214, 3.937, 21.357], [3.584, 9.22, 21.411], [3.567, 2.16, 21.39], [3.575, 5.718, 21.467], [5.969, 9.269, 22.464], [5.936, 2.138, 22.441], [5.969, 5.659, 22.533], [2.904, 7.505, 23.308], [2.835, 0.422, 23.203], [2.865, 3.862, 23.245]]}}, {"contact_face": "(001)", "contact_strains_percent": [6.5, -0.1], "area_angstrom2": 65.5, "formula": "C72Ge24Pd31Si80", "electron_barrier_eV": 1.63, "hole_barrier_eV": 1.51, "interface_energy_J_per_m2": 1.58, "rough_electron_barrier_at_the_opposite_face_eV": 0.96, "k_mesh": [4, 4, 1], "largest_force_eV_per_angstrom": 0.117, "relaxation_settled": true, "thickest_mixed_layer_angstrom": 0.0, "contact_atoms": 55, "contact_atoms_over_3.6_angstrom_from_the_semiconductors": 36, "structure_from_the_learned_potential": {"lattice_angstrom": [[6.152, 0.0, 0.0], [0.0, 10.655, 0.0], [0.856, 0.994, 38.629]], "species": ["Pd", "Pd", "Pd", "Ge", "Ge", "Ge", "Ge", "Ge", "Ge", "Pd", "Pd", "Pd", "Pd", "Pd", "Pd", "Pd", "Si", "Si", "Si", "Si", "Si", "Si", "Si", "Si", "C", "C", "C", "C", "C", "C", "C", "C", "Si", "Si", "Si", "Si", "Si", "Si", "Si", "Si", "C", "C", "C", "C", "C", "C", "C", "C", "Si", "Si", "Si", "Si", "Si", "Si", "Si", "Si", "C", "C", "C", "C", "C", "C", "C", "C", "Si", "Si", "Si", "Si", "Si", "Si", "Si", "Si", "C", "C", "C", "C", "C", "C", "C", "C", "Si", "Si", "Si", "Si", "Si", "Si", "Si", "Si", "C", "C", "C", "C", "C", "C", "C", "C", "Si", "Si", "Si", "Si", "Si", "Si", "Si", "Si", "C", "C", "C", "C", "C", "C", "C", "C", "Si", "Si", "Si", "Si", "Si", "Si", "Si", "Si", "C", "C", "C", "C", "C", "C", "C", "C", "Si", "Si", "Si", "Si", "Si", "Si", "Si", "Si", "C", "C", "C", "C", "C", "C", "C", "C", "Si", "Si", "Si", "Si", "Si", "Si", "Si", "Si", "C", "C", "C", "C", "C", "C", "C", "C", "Si", "Si", "Si", "Si", "Si", "Si", "Si", "Si", "Ge", "Pd", "Ge", "Pd", "Ge", "Pd", "Pd", "Pd", "Ge", "Ge", "Pd", "Ge", "Pd", "Pd", "Pd", "Pd", "Pd", "Pd", "Ge", "Ge", "Ge", "Ge", "Ge", "Ge", "Pd", "Pd", "Pd", "Pd", "Pd", "Pd", "Ge", "Ge", "Ge", "Ge", "Ge", "Ge", "Pd", "Pd", "Pd"], "cartesian_positions_angstrom": [[5.926, 2.887, -16.755], [6.081, 10.01, -16.725], [6.048, 6.569, -16.574], [4.265, 1.099, -16.061], [4.331, 4.706, -15.968], [4.286, 8.302, -15.908], [1.805, 2.786, -15.464], [1.881, 10.198, -15.157], [1.993, 6.372, -15.098], [0.028, 1.22, -14.039], [0.156, 8.684, -14.018], [0.032, 3.994, -13.831], [2.992, 4.113, -13.76], [3.013, 1.372, -13.759], [2.922, 8.447, -13.695], [4.654, 6.321, -13.662], [4.632, 2.652, -12.516], [1.486, 2.663, -12.425], [5.793, 10.417, -12.255], [3.425, 10.354, -12.208], [4.746, 8.161, -12.185], [0.231, 5.618, -12.186], [2.832, 5.723, -12.163], [1.383, 7.712, -12.13], [4.614, 2.658, -10.554], [1.527, 2.666, -10.507], [0.008, 10.628, -10.397], [3.081, 10.604, -10.37], [-0.003, 5.334, -10.357], [3.072, 5.366, -10.35], [4.627, 7.986, -10.314], [1.517, 7.998, -10.291], [3.076, 1.765, -9.867], [6.145, 1.773, -9.849], [4.607, 4.429, -9.818], [1.537, 4.434, -9.778], [1.536, 9.769, -9.738], [3.072, 7.122, -9.697], [4.625, 9.76, -9.693], [6.147, 7.094, -9.676], [3.077, 1.779, -7.951], [6.148, 1.782, -7.94], [4.609, 4.427, -7.915], [1.539, 4.427, -7.894], [1.535, 9.768, -7.861], [3.076, 7.105, -7.834], [4.618, 9.767, -7.833], [-0.005, 7.095, -7.821], [1.538, 0.898, -7.272], [3.077, 3.541, -7.266], [6.147, 3.547, -7.265], [4.613, 0.901, -7.262], [4.609, 6.198, -7.222], [1.539, 6.202, -7.221], [3.074, 8.884, -7.21], [0.004, 8.879, -7.206], [3.076, 8.879, -5.331], [0.003, 8.879, -5.329], [4.614, 0.895, -5.364], [3.077, 3.547, -5.367], [1.538, 0.895, -5.371], [-0.001, 3.55, -5.368], [4.612, 6.205, -5.339], [1.539, 6.208, -5.34], [4.614, 9.772, -4.719], [1.539, 9.773, -4.719], [0.001, 1.778, -4.729], [4.613, 4.43, -4.724], [3.076, 1.777, -4.728], [1.538, 4.432, -4.726], [0.0, 7.097, -4.716], [3.075, 7.098, -4.715], [4.614, 9.767, -2.836], [1.538, 9.767, -2.836], [0.0, 1.776, -2.836], [4.614, 4.44, -2.836], [3.076, 1.776, -2.836], [1.538, 4.44, -2.836], [0.0, 7.103, -2.836], [3.076, 7.103, -2.836], [0.0, 0.0, -2.205], [3.076, 0.0, -2.205], [1.538, 2.664, -2.205], [0.0, 5.327, -2.205], [4.614, 2.664, -2.205], [3.076, 5.327, -2.205], [1.538, 7.991, -2.205], [4.614, 7.991, -2.205], [0.0, 0.0, -0.312], [3.076, 0.0, -0.312], [1.538, 2.664, -0.312], [0.0, 5.327, -0.312], [4.614, 2.664, -0.312], [3.076, 5.327, -0.312], [1.538, 7.991, -0.312], [4.614, 7.991, -0.312], [4.614, 9.767, 0.312], [1.538, 9.767, 0.312], [0.0, 1.776, 0.312], [4.614, 4.44, 0.312], [3.076, 1.776, 0.312], [1.538, 4.44, 0.312], [0.0, 7.103, 0.312], [3.076, 7.103, 0.312], [4.614, 9.767, 2.199], [1.538, 9.767, 2.199], [0.0, 1.776, 2.199], [4.614, 4.44, 2.199], [3.076, 1.776, 2.199], [1.538, 4.44, 2.199], [0.0, 7.103, 2.199], [3.076, 7.103, 2.199], [3.076, 8.879, 2.83], [0.0, 8.879, 2.83], [4.614, 0.888, 2.83], [3.076, 3.552, 2.83], [1.538, 0.888, 2.83], [0.0, 3.552, 2.83], [4.614, 6.215, 2.83], [1.538, 6.215, 2.83], [3.076, 8.878, 4.722], [0.002, 8.875, 4.721], [4.615, 0.89, 4.726], [3.077, 3.56, 4.729], [1.542, 0.89, 4.726], [-0.002, 3.555, 4.73], [4.613, 6.217, 4.73], [1.538, 6.214, 4.729], [4.616, 9.763, 5.336], [1.537, 9.765, 5.338], [0.002, 1.78, 5.346], [4.614, 4.445, 5.362], [3.078, 1.786, 5.347], [1.536, 4.44, 5.358], [0.002, 7.1, 5.352], [3.074, 7.103, 5.35], [1.54, 9.765, 7.227], [4.616, 9.758, 7.223], [3.075, 7.099, 7.244], [0.002, 1.784, 7.239], [0.002, 7.1, 7.251], [3.081, 1.792, 7.238], [1.536, 4.438, 7.253], [4.61, 4.449, 7.261], [3.082, 0.01, 7.82], [-0.002, 0.006, 7.836], [4.61, 7.982, 7.872], [1.544, 7.986, 7.87], [1.537, 2.663, 7.887], [3.065, 5.331, 7.892], [4.622, 2.675, 7.883], [0.004, 5.325, 7.892], [3.09, 0.02, 9.69], [6.14, 0.006, 9.725], [4.608, 7.982, 9.783], [1.542, 7.995, 9.786], [1.537, 2.643, 9.801], [3.045, 5.334, 9.802], [0.013, 5.332, 9.806], [4.635, 2.69, 9.799], [4.605, 9.773, 10.312], [1.551, 9.795, 10.29], [0.005, 7.114, 10.407], [3.1, 1.773, 10.406], [4.608, 4.486, 10.43], [-0.0, 1.749, 10.449], [3.083, 7.114, 10.51], [1.531, 4.41, 10.487], [4.352, 10.022, 12.676], [3.888, 5.622, 12.598], [1.717, 10.336, 12.601], [2.56, 8.033, 12.819], [5.962, 7.066, 12.872], [3.373, 1.718, 12.763], [-0.007, 1.382, 12.897], [1.511, 3.932, 12.876], [5.219, 3.65, 12.933], [1.935, 5.96, 14.167], [6.183, 9.223, 14.029], [1.925, 2.119, 14.696], [3.885, 3.854, 15.048], [4.034, 0.419, 15.172], [4.163, 7.342, 15.019], [0.855, 7.34, 15.891], [0.784, 0.426, 15.964], [0.922, 4.146, 15.797], [5.109, 5.626, 16.472], [5.14, 9.187, 16.44], [5.151, 2.211, 16.44], [2.866, 7.474, 17.274], [2.799, 0.304, 17.391], [2.809, 3.966, 17.458], [0.878, 5.711, 18.201], [0.89, 9.181, 18.137], [0.869, 2.27, 18.117], [3.951, 5.787, 18.806], [3.953, 9.176, 18.806], [3.947, 2.081, 18.773], [5.878, 7.48, 19.587], [5.873, 0.359, 19.473], [5.834, 3.957, 19.49], [2.036, 5.756, 20.544], [2.046, 9.212, 20.501], [2.049, 2.109, 20.447], [3.946, 7.492, 21.185], [3.927, 0.305, 21.117], [3.914, 3.932, 21.039]]}, "structure_relaxed_in_r2scan": {"lattice_angstrom": [[6.152, 0.0, 0.0], [0.0, 10.655, 0.0], [0.881, 1.032, 38.631]], "species": ["Pd", "Pd", "Pd", "Ge", "Ge", "Ge", "Ge", "Ge", "Ge", "Pd", "Pd", "Pd", "Pd", "Pd", "Pd", "Pd", "Si", "Si", "Si", "Si", "Si", "Si", "Si", "Si", "C", "C", "C", "C", "C", "C", "C", "C", "Si", "Si", "Si", "Si", "Si", "Si", "Si", "Si", "C", "C", "C", "C", "C", "C", "C", "C", "Si", "Si", "Si", "Si", "Si", "Si", "Si", "Si", "C", "C", "C", "C", "C", "C", "C", "C", "Si", "Si", "Si", "Si", "Si", "Si", "Si", "Si", "C", "C", "C", "C", "C", "C", "C", "C", "Si", "Si", "Si", "Si", "Si", "Si", "Si", "Si", "C", "C", "C", "C", "C", "C", "C", "C", "Si", "Si", "Si", "Si", "Si", "Si", "Si", "Si", "C", "C", "C", "C", "C", "C", "C", "C", "Si", "Si", "Si", "Si", "Si", "Si", "Si", "Si", "C", "C", "C", "C", "C", "C", "C", "C", "Si", "Si", "Si", "Si", "Si", "Si", "Si", "Si", "C", "C", "C", "C", "C", "C", "C", "C", "Si", "Si", "Si", "Si", "Si", "Si", "Si", "Si", "C", "C", "C", "C", "C", "C", "C", "C", "Si", "Si", "Si", "Si", "Si", "Si", "Si", "Si", "Ge", "Pd", "Ge", "Pd", "Ge", "Pd", "Pd", "Pd", "Ge", "Ge", "Pd", "Ge", "Pd", "Pd", "Pd", "Pd", "Pd", "Pd", "Ge", "Ge", "Ge", "Ge", "Ge", "Ge", "Pd", "Pd", "Pd", "Pd", "Pd", "Pd", "Ge", "Ge", "Ge", "Ge", "Ge", "Ge", "Pd", "Pd", "Pd"], "cartesian_positions_angstrom": [[5.971, 2.906, -16.742], [6.091, 9.925, -16.72], [6.079, 6.506, -16.614], [4.268, 1.081, -16.09], [4.28, 4.698, -15.982], [4.298, 8.235, -15.959], [1.843, 2.76, -15.448], [1.88, 10.235, -15.177], [1.999, 6.31, -15.144], [-0.055, 1.281, -14.02], [0.131, 8.742, -13.849], [0.029, 3.996, -13.808], [2.964, 4.124, -13.734], [3.048, 1.378, -13.736], [2.926, 8.425, -13.768], [4.686, 6.325, -13.699], [4.604, 2.724, -12.499], [1.47, 2.617, -12.428], [5.771, 10.473, -12.246], [3.408, 10.341, -12.198], [4.666, 8.153, -12.19], [0.226, 5.63, -12.199], [2.936, 5.747, -12.153], [1.434, 7.697, -12.147], [4.609, 2.673, -10.55], [1.524, 2.666, -10.511], [-0.004, 10.639, -10.391], [3.071, 10.608, -10.36], [0.016, 5.34, -10.364], [3.085, 5.381, -10.334], [4.63, 8.001, -10.319], [1.519, 7.991, -10.304], [3.073, 1.769, -9.871], [6.139, 1.782, -9.85], [4.619, 4.436, -9.819], [1.548, 4.432, -9.784], [1.527, 9.768, -9.752], [3.077, 7.129, -9.689], [4.618, 9.772, -9.695], [6.149, 7.098, -9.687], [3.076, 1.781, -7.943], [6.146, 1.784, -7.933], [4.616, 4.431, -7.91], [1.544, 4.43, -7.892], [1.532, 9.767, -7.862], [3.078, 7.113, -7.825], [4.617, 9.767, -7.832], [-0.005, 7.097, -7.825], [1.536, 0.896, -7.277], [3.082, 3.542, -7.269], [6.151, 3.547, -7.267], [4.612, 0.9, -7.264], [4.611, 6.2, -7.227], [1.54, 6.204, -7.226], [3.07, 8.888, -7.212], [0.003, 8.88, -7.211], [3.074, 8.88, -5.331], [0.001, 8.876, -5.33], [4.612, 0.893, -5.363], [3.077, 3.546, -5.366], [1.537, 0.894, -5.37], [0.0, 3.548, -5.364], [4.612, 6.204, -5.34], [1.538, 6.206, -5.341], [4.613, 9.771, -4.72], [1.537, 9.773, -4.72], [-0.0, 1.778, -4.73], [4.613, 4.431, -4.725], [3.075, 1.778, -4.73], [1.539, 4.432, -4.727], [-0.001, 7.097, -4.717], [3.076, 7.099, -4.718], [4.614, 9.767, -2.836], [1.538, 9.767, -2.836], [0.0, 1.776, -2.836], [4.614, 4.44, -2.836], [3.076, 1.776, -2.836], [1.538, 4.44, -2.836], [0.0, 7.103, -2.836], [3.076, 7.103, -2.836], [0.0, 0.0, -2.205], [3.076, 0.0, -2.205], [1.538, 2.664, -2.205], [0.0, 5.327, -2.205], [4.614, 2.664, -2.205], [3.076, 5.327, -2.205], [1.538, 7.991, -2.205], [4.614, 7.991, -2.205], [0.0, 0.0, -0.312], [3.076, 0.0, -0.312], [1.538, 2.664, -0.312], [0.0, 5.327, -0.312], [4.614, 2.664, -0.312], [3.076, 5.327, -0.312], [1.538, 7.991, -0.312], [4.614, 7.991, -0.312], [4.614, 9.767, 0.312], [1.538, 9.767, 0.312], [0.0, 1.776, 0.312], [4.614, 4.44, 0.312], [3.076, 1.776, 0.312], [1.538, 4.44, 0.312], [0.0, 7.103, 0.312], [3.076, 7.103, 0.312], [4.614, 9.767, 2.199], [1.538, 9.767, 2.199], [0.0, 1.776, 2.199], [4.614, 4.44, 2.199], [3.076, 1.776, 2.199], [1.538, 4.44, 2.199], [0.0, 7.103, 2.199], [3.076, 7.103, 2.199], [3.076, 8.879, 2.83], [0.0, 8.879, 2.83], [4.614, 0.888, 2.83], [3.076, 3.552, 2.83], [1.538, 0.888, 2.83], [0.0, 3.552, 2.83], [4.614, 6.215, 2.83], [1.538, 6.215, 2.83], [3.076, 8.875, 4.717], [0.002, 8.874, 4.716], [4.616, 0.886, 4.722], [3.078, 3.555, 4.723], [1.54, 0.889, 4.722], [0.0, 3.553, 4.722], [4.615, 6.215, 4.724], [1.539, 6.212, 4.725], [4.616, 9.761, 5.343], [1.538, 9.764, 5.343], [0.001, 1.781, 5.354], [4.616, 4.443, 5.36], [3.08, 1.783, 5.352], [1.538, 4.438, 5.36], [0.002, 7.102, 5.357], [3.077, 7.102, 5.354], [1.538, 9.766, 7.222], [4.618, 9.758, 7.221], [3.076, 7.103, 7.239], [0.001, 1.782, 7.24], [0.003, 7.101, 7.246], [3.083, 1.79, 7.235], [1.538, 4.434, 7.247], [4.619, 4.45, 7.251], [3.081, 0.009, 7.832], [-0.001, 0.005, 7.85], [4.612, 7.984, 7.881], [1.544, 7.991, 7.875], [1.54, 2.661, 7.895], [3.07, 5.331, 7.884], [4.622, 2.678, 7.889], [0.014, 5.329, 7.9], [3.093, 0.016, 9.695], [6.149, 0.001, 9.738], [4.615, 7.981, 9.784], [1.552, 8.0, 9.782], [1.541, 2.644, 9.802], [3.06, 5.334, 9.775], [0.031, 5.335, 9.802], [4.636, 2.693, 9.798], [4.608, 9.77, 10.332], [1.563, 9.795, 10.319], [0.014, 7.113, 10.412], [3.102, 1.772, 10.407], [4.624, 4.492, 10.424], [-0.0, 1.754, 10.462], [3.091, 7.101, 10.511], [1.556, 4.414, 10.494], [4.346, 10.001, 12.678], [3.882, 5.624, 12.588], [1.761, 10.336, 12.68], [2.458, 7.972, 12.797], [5.989, 7.013, 12.887], [3.376, 1.744, 12.765], [0.001, 1.409, 12.866], [1.546, 3.952, 12.883], [5.261, 3.698, 12.953], [1.991, 5.937, 14.231], [6.168, 9.204, 14.023], [1.912, 2.128, 14.706], [3.859, 3.821, 15.006], [3.984, 0.397, 15.181], [4.115, 7.379, 15.001], [0.824, 7.347, 15.881], [0.778, 0.399, 15.928], [0.879, 4.148, 15.765], [5.071, 5.627, 16.45], [5.141, 9.2, 16.452], [5.142, 2.189, 16.427], [2.828, 7.481, 17.285], [2.764, 0.321, 17.419], [2.768, 3.963, 17.41], [0.853, 5.686, 18.177], [0.909, 9.218, 18.119], [0.847, 2.234, 18.125], [3.938, 5.766, 18.798], [3.962, 9.181, 18.816], [3.934, 2.118, 18.772], [5.883, 7.486, 19.532], [5.86, 0.358, 19.47], [5.826, 3.945, 19.484], [2.029, 5.763, 20.493], [2.026, 9.215, 20.454], [2.037, 2.111, 20.46], [3.963, 7.486, 21.175], [3.954, 0.293, 21.128], [3.942, 3.96, 21.061]]}}], "notes_on_the_results": {"notes": ["the search could add or remove atoms at the chemical potentials given, as if from a reservoir, and the interface energy includes what that gained; had the two crystals been their only source, with pure elements left over, the same cells would give 2.31 J/m², or less if those elements reacted in turn"]}, "run_times": ["structure search with the learned potential PET-MAD, 2 runs (203 to 207 atoms): 1,427 to 1,511 s each on 16 vCPUs (AMD EPYC).", "r²SCAN relaxation in our DFT code, 2 runs (203 to 207 atoms): 143 to 180 s each on 16 vCPUs (AMD EPYC).", "r²SCAN single point in our DFT code (203 atoms): 965 s on 16 vCPUs (AMD EPYC).", "r²SCAN single point in our DFT code (207 atoms): 339 s on 16 vCPUs (AMD EPYC)."]}